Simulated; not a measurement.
{"material": "amorphous Al₀.₆Ga₀.₄O₁.₅ on monolayer MoS₂", "family": "amorphous insulators on monolayer channels", "design": {"channel": "MoS2", "host": "Al", "guest": "Ga", "share": 0.4, "nitrogen": 0}, "what": "one periodic stack of amorphous Al₀.₆Ga₀.₄O₁.₅ and monolayer MoS₂, with two interfaces", "formula": "Al32Ga22Mo12H8O85S24", "method": "A stack is periodic, with one perfect trigonal prismatic sheet of 12 formula units between the two faces of a film of the insulator. The film was melted and quenched alone by the learned potential PET-MAD, with every mass set to 25 u, and four hydrogens on each face, which extra anions balance (two H₂O in an oxide). Restraints kept it within 21 Å, the anions apart, and each hydrogen on an anion near its face. That potential, with D3's dispersion, laid the sheet on the film and set the stack's height. Then r²SCAN+rVV10 relaxed its atoms for up to about eight steps at Γ, and r²SCAN at one other k-point lined up the sheet and the film's middle by the potentials at their atoms. The insulator's edges are medians over 6 cells of the glass alone, which PET-MAD quenched and r²SCAN relaxed. They are from PBE0 with 1/ε∞ of exact exchange, in one snapshot of PET-MAD's zero-point and 300 K vibrations. The sheet is cut from the 2H crystal, as r²SCAN+rVV10 relaxes that. Its edges are the free sheet's in HSE06, each moved as spin–orbit coupling moves r²SCAN's. The code is our DFT code, but for the crystal, the spin–orbit shifts and the glass's ε∞, which are VASP's.", "check_against_measurements": {"summary": "This method failed its check, against 20 barriers for holes by photoemission on MoS₂ and WS₂ of one or more layers. A change of insulator was 1.31 eV off (root mean square), where 0.5 was allowed and predicting no change gives 1.28. The values were 1.0 eV off, and the worst, one each of TiO₂ and ZnO, 2.5 eV. Three changes of channel on silica were 0.95 eV off, against 0.57. Six conduction edges by internal photoemission were from 0.4 eV too low to 1.4 eV too high. These figures are from before hydrogen was tethered to the anions in the melt. The channel's gap, which the barrier for electrons subtracts, is unchecked, as are the density, the permittivity and the bonds.", "properties": {}}, "caveats": ["The barriers rest on the dipoles of the film's faces, which the potential and the assumed amount of hydrogen set, and the standard errors leave that out. The potential feels no long-range field, and nothing keeps a film unpolarised. So a stack's barriers are for the film's middle, between faces whose own can differ by 2 eV. An insulator that is grown on a sheet may meet it quite differently, and its screening of the sheet's gap isn't included.", "A stack has a gap if r²SCAN gives it over 0.3 eV at its one k-point. The others are averaged in, and the mean is unsound if they are the majority.", "By our own rule, a cell is partly crystallised if its cations' strongest Bragg peak is over half a perfect crystal's. Glassy ones have 0.15 to 0.4 of it, and some lie between.", "The hybrid's gaps of these glasses can miss those of real films by about 2 eV either way. Silica's is 9.9 eV against a measured 8.9 (Afanas'ev and Stesmans, 2000).", "The quick quench leaves defects in some films, such as molecules of water, or silicon with under four anions."], "against_photoemission": "This very pair wasn't compared. In the check's Al₂O₃ on monolayer MoS₂, the insulator's conduction edge over the channel's valence edge is 0.31 eV above one group's measured value, and the barrier for holes is 0.61 eV below one group's measured value. In the check's Al₂O₃ on multilayer MoS₂, the barrier for holes is within 0.1 eV of the median of 2 series of measurements (whose values span 0.0 eV). In the check's Al₀.₇₁Hf₀.₂₉O₁.₆₅ on multilayer MoS₂, the barrier for holes is 0.25 eV below one group's measured value. This design may miss by another amount.", "this_stack": {"electron_barrier_ev": 1.625, "hole_barrier_ev": 2.372, "r2scan_gap_at_one_k_point_ev": 2.131}, "mean_of_all_stacks": {"electron_barrier_ev": 1.275, "hole_barrier_ev": 2.723, "percent_with_a_gap": 100.0}, "partly_crystallised": false, "strongest_bragg_peak_of_the_cations": 0.199, "closest_pair_across_without_hydrogen": {"atoms": "S–O", "angstrom": 3.01}, "hydrogens_on_no_anion": 0, "oxygens_with_two_or_more_hydrogens": 0, "quench_ps": 14.7, "structure_from_learned_potential": {"lattice_angstrom": [[11.0, 0.0, 0.0], [-5.5, 9.526, 0.0], [0.0, 0.0, 26.345]], "sites_fractional": [["Mo", 0.1648, 0.6737, 0.0583], ["S", 0.8326, 0.3421, 0.9989], ["S", 0.8321, 0.3415, 0.1165], ["Mo", 0.3303, 0.0063, 0.0589], ["S", 0.9989, 0.6747, 0.9993], ["S", 0.9986, 0.6743, 0.1173], ["Mo", 0.1652, 0.1741, 0.0586], ["S", 0.8328, 0.8405, 0.999], ["S", 0.831, 0.8404, 0.117], ["Mo", 0.3313, 0.507, 0.0579], ["S", 0.0001, 0.1748, 0.999], ["S", 0.9986, 0.1747, 0.1172], ["Mo", 0.4976, 0.8398, 0.0578], ["S", 0.1651, 0.5077, 0.9991], ["S", 0.1652, 0.5072, 0.1171], ["Mo", 0.4977, 0.3415, 0.059], ["S", 0.1652, 0.0074, 0.9997], ["S", 0.1645, 0.0075, 0.1178], ["Mo", 0.6649, 0.6739, 0.0579], ["S", 0.3315, 0.3403, 0.9994], ["S", 0.3309, 0.3419, 0.1177], ["Mo", 0.8335, 0.0078, 0.0578], ["S", 0.4981, 0.6735, 0.9987], ["S", 0.4979, 0.6733, 0.1168], ["Mo", 0.665, 0.1753, 0.0576], ["S", 0.3309, 0.8408, 0.9993], ["S", 0.3316, 0.84, 0.1175], ["Mo", 0.8321, 0.5082, 0.0581], ["S", 0.4953, 0.1741, 0.0005], ["S", 0.4985, 0.1742, 0.1175], ["Mo", 0.9988, 0.8407, 0.0584], ["S", 0.6647, 0.5068, 0.9993], ["S", 0.6657, 0.5088, 0.1174], ["Mo", 0.9991, 0.341, 0.0579], ["S", 0.6655, 0.0072, 0.9989], ["S", 0.6665, 0.0097, 0.1156], ["Al", 0.9914, 0.7326, 0.7328], ["O", 0.0979, 0.2387, 0.3023], ["O", 0.5589, 0.6552, 0.3777], ["O", 0.0015, 0.3832, 0.4246], ["O", 0.078, 0.9411, 0.4399], ["Al", 0.5294, 0.2011, 0.63], ["Al", 0.3353, 0.5093, 0.7952], ["Ga", 0.7058, 0.6287, 0.5306], ["Ga", 0.0065, 0.6275, 0.5734], ["Al", 0.3359, 0.9692, 0.7129], ["Ga", 0.4766, 0.479, 0.6144], ["O", 0.3803, 0.1619, 0.5901], ["O", 0.3531, 0.6004, 0.6242], ["Al", 0.2692, 0.9716, 0.603], ["O", 0.5714, 0.8609, 0.2181], ["O", 0.6312, 0.4691, 0.2959], ["O", 0.9694, 0.5474, 0.7606], ["Al", 0.5154, 0.8012, 0.7223], ["O", 0.9052, 0.089, 0.4722], ["O", 0.6847, 0.7557, 0.2899], ["Ga", 0.2586, 0.0011, 0.4824], ["O", 0.4582, 0.1338, 0.5001], ["O", 0.776, 0.8463, 0.8533], ["O", 0.8251, 0.4377, 0.8541], ["O", 0.0603, 0.9952, 0.3331], ["Ga", 0.1892, 0.1809, 0.3522], ["O", 0.642, 0.1794, 0.5841], ["O", 0.6668, 0.2732, 0.6823], ["Ga", 0.4897, 0.2101, 0.3641], ["O", 0.3522, 0.4658, 0.4488], ["O", 0.1205, 0.4361, 0.6962], ["O", 0.1488, 0.4411, 0.8078], ["O", 0.0107, 0.0328, 0.5391], ["O", 0.8979, 0.7128, 0.5606], ["O", 0.75, 0.8964, 0.3973], ["O", 0.1801, 0.7411, 0.6051], ["Al", 0.4464, 0.3824, 0.2782], ["O", 0.3784, 0.6261, 0.7366], ["O", 0.8891, 0.1972, 0.6428], ["O", 0.173, 0.9188, 0.5445], ["Al", 0.3117, 0.4708, 0.5129], ["O", 0.1344, 0.3741, 0.4966], ["O", 0.6098, 0.1542, 0.8949], ["Ga", 0.2957, 0.2562, 0.7207], ["Ga", 0.0252, 0.6083, 0.3236], ["O", 0.4232, 0.273, 0.2275], ["Al", 0.6337, 0.8228, 0.3443], ["O", 0.9457, 0.881, 0.7302], ["O", 0.3596, 0.6555, 0.5218], ["Ga", 0.7711, 0.6559, 0.3086], ["Al", 0.7479, 0.2462, 0.8529], ["O", 0.6491, 0.1743, 0.7941], ["O", 0.5513, 0.9212, 0.8536], ["Al", 0.0729, 0.0876, 0.4706], ["Ga", 0.7175, 0.7202, 0.425], ["Al", 0.878, 0.0764, 0.5397], ["Al", 0.9726, 0.3811, 0.4944], ["O", 0.2853, 0.8598, 0.4592], ["O", 0.9398, 0.2547, 0.7531], ["Ga", 0.6732, 0.4128, 0.4655], ["O", 0.8521, 0.7315, 0.3718], ["O", 0.1709, 0.8414, 0.727], ["O", 0.2374, 0.4516, 0.3654], ["O", 0.0626, 0.5704, 0.513], ["Al", 0.2025, 0.4274, 0.3001], ["Ga", 0.753, 0.0377, 0.4338], ["O", 0.851, 0.3508, 0.2458], ["Al", 0.299, 0.5207, 0.6823], ["Al", 0.8282, 0.5358, 0.7977], ["Al", 0.5975, 0.7876, 0.8357], ["O", 0.4641, 0.6215, 0.8363], ["O", 0.1314, 0.7675, 0.3621], ["Ga", 0.0126, 0.2271, 0.8151], ["Al", 0.5798, 0.9939, 0.7907], ["Al", 0.8248, 0.2705, 0.6007], ["O", 0.8848, 0.909, 0.627], ["O", 0.3172, 0.6858, 0.4151], ["O", 0.6012, 0.2033, 0.3085], ["O", 0.8832, 0.2143, 0.8601], ["Ga", 0.7631, 0.4699, 0.6576], ["Ga", 0.9222, 0.8955, 0.799], ["O", 0.6377, 0.3365, 0.4021], ["O", 0.4572, 0.9263, 0.7414], ["O", 0.1046, 0.1595, 0.6942], ["Ga", 0.335, 0.8585, 0.3885], ["O", 0.1051, 0.5158, 0.2847], ["O", 0.8936, 0.2457, 0.5438], ["Al", 0.1543, 0.3664, 0.4262], ["O", 0.3627, 0.3928, 0.5587], ["O", 0.3607, 0.0356, 0.382], ["Al", 0.7245, 0.8923, 0.2451], ["Ga", 0.9663, 0.058, 0.2877], ["O", 0.3759, 0.2749, 0.3367], ["O", 0.3639, 0.404, 0.6727], ["Al", 0.0352, 0.8606, 0.3792], ["Al", 0.4052, 0.2577, 0.5323], ["O", 0.1192, 0.1964, 0.4125], ["O", 0.121, 0.9527, 0.6343], ["Al", 0.0038, 0.2473, 0.6916], ["O", 0.8999, 0.9728, 0.2286], ["O", 0.5866, 0.397, 0.6278], ["Al", 0.3879, 0.5779, 0.398], ["O", 0.8733, 0.442, 0.3483], ["O", 0.6638, 0.4371, 0.7728], ["Ga", 0.3328, 0.7276, 0.5894], ["Ga", 0.7515, 0.3943, 0.2912], ["O", 0.8034, 0.3563, 0.4726], ["O", 0.7176, 0.9323, 0.563], ["O", 0.6241, 0.6551, 0.5907], ["Al", 0.0119, 0.9775, 0.6756], ["O", 0.4021, 0.008, 0.6501], ["Ga", 0.2322, 0.6832, 0.4788], ["O", 0.2559, 0.1723, 0.4901], ["Al", 0.7046, 0.8308, 0.6189], ["O", 0.9118, 0.7196, 0.7997], ["Al", 0.0093, 0.9001, 0.577], ["O", 0.394, 0.1559, 0.7295], ["O", 0.4619, 0.8935, 0.5582], ["O", 0.5804, 0.4172, 0.521], ["Al", 0.0467, 0.4458, 0.7564], ["O", 0.8801, 0.4545, 0.6055], ["O", 0.5973, 0.8249, 0.6663], ["O", 0.3163, 0.3506, 0.7771], ["O", 0.9045, 0.6254, 0.2792], ["O", 0.6371, 0.7351, 0.4896], ["O", 0.7588, 0.0068, 0.3024], ["O", 0.7669, 0.61, 0.4637], ["O", 0.3591, 0.4746, 0.2718], ["O", 0.0324, 0.0745, 0.8183], ["O", 0.7479, 0.1589, 0.388], ["O", 0.8737, 0.6363, 0.6835], ["O", 0.5113, 0.8908, 0.3494], ["O", 0.6354, 0.8703, 0.7743], ["Al", 0.8261, 0.3403, 0.4044], ["O", 0.6138, 0.9896, 0.4821], ["Ga", 0.591, 0.267, 0.7464], ["Al", 0.5689, 0.8342, 0.52], ["Al", 0.5533, 0.068, 0.5306], ["Ga", 0.6475, 0.0743, 0.3289], ["H", 0.8362, 0.3627, 0.2105], ["H", 0.5659, 0.9218, 0.1934], ["H", 0.4455, 0.1998, 0.2316], ["H", 0.019, 0.4553, 0.2636], ["H", 0.8198, 0.934, 0.872], ["H", 0.914, 0.477, 0.8717], ["H", 0.5616, 0.9883, 0.8811], ["H", 0.6082, 0.1827, 0.9291]]}, "structure_after_r2scan": {"lattice_angstrom": [[11.0, 0.0, 0.0], [-5.5, 9.526, 0.0], [0.0, 0.0, 26.345]], "sites_fractional": [["Mo", 0.1292, 0.6823, 0.0561], ["S", 0.797, 0.3505, 0.9965], ["S", 0.7957, 0.3491, 0.1148], ["Mo", 0.2956, 0.0154, 0.056], ["S", 0.9628, 0.683, 0.9968], ["S", 0.9628, 0.6825, 0.1155], ["Mo", 0.1297, 0.1826, 0.0564], ["S", 0.7963, 0.8495, 0.9969], ["S", 0.7952, 0.8484, 0.1154], ["Mo", 0.2958, 0.5154, 0.0557], ["S", 0.9633, 0.1822, 0.9968], ["S", 0.9631, 0.183, 0.1157], ["Mo", 0.4623, 0.8483, 0.056], ["S", 0.1291, 0.5157, 0.9966], ["S", 0.1293, 0.5154, 0.1152], ["Mo", 0.4624, 0.3495, 0.0563], ["S", 0.129, 0.0158, 0.997], ["S", 0.1297, 0.0158, 0.1157], ["Mo", 0.6288, 0.6824, 0.0559], ["S", 0.2957, 0.3486, 0.9968], ["S", 0.2964, 0.3497, 0.1157], ["Mo", 0.7968, 0.016, 0.0563], ["S", 0.4626, 0.6823, 0.9964], ["S", 0.4617, 0.6814, 0.1151], ["Mo", 0.6294, 0.1831, 0.0551], ["S", 0.2959, 0.8489, 0.9967], ["S", 0.2961, 0.8488, 0.1154], ["Mo", 0.7961, 0.5166, 0.0561], ["S", 0.4614, 0.1828, 0.9969], ["S", 0.4631, 0.1823, 0.1149], ["Mo", 0.9628, 0.8493, 0.0563], ["S", 0.6291, 0.5159, 0.9968], ["S", 0.6291, 0.5161, 0.1156], ["Mo", 0.9629, 0.349, 0.0559], ["S", 0.63, 0.0146, 0.997], ["S", 0.6293, 0.0178, 0.1142], ["Al", 0.0014, 0.7304, 0.7337], ["O", 0.1103, 0.2368, 0.3029], ["O", 0.5694, 0.6528, 0.3778], ["O", 0.0105, 0.3815, 0.4248], ["O", 0.087, 0.9389, 0.4402], ["Al", 0.539, 0.1999, 0.6306], ["Al", 0.3432, 0.5062, 0.7966], ["Ga", 0.7143, 0.6263, 0.5309], ["Ga", 0.0156, 0.6252, 0.574], ["Al", 0.3458, 0.9673, 0.7138], ["Ga", 0.485, 0.4774, 0.615], ["O", 0.3902, 0.161, 0.5909], ["O", 0.3618, 0.5987, 0.6253], ["Al", 0.2786, 0.9713, 0.6039], ["O", 0.5896, 0.8615, 0.215], ["O", 0.6422, 0.4677, 0.2965], ["O", 0.9787, 0.5452, 0.7621], ["Al", 0.5244, 0.7984, 0.7235], ["O", 0.9152, 0.0894, 0.4723], ["O", 0.6957, 0.7539, 0.2898], ["Ga", 0.2668, 0.9984, 0.4833], ["O", 0.4666, 0.1307, 0.5007], ["O", 0.7827, 0.8418, 0.8549], ["O", 0.8267, 0.4352, 0.8555], ["O", 0.0711, 0.9926, 0.3339], ["Ga", 0.2005, 0.1781, 0.3529], ["O", 0.6506, 0.177, 0.5845], ["O", 0.6752, 0.2712, 0.6829], ["Ga", 0.5011, 0.2081, 0.3638], ["O", 0.362, 0.4634, 0.449], ["O", 0.1293, 0.4328, 0.6978], ["O", 0.1558, 0.4345, 0.8089], ["O", 0.0178, 0.0286, 0.5392], ["O", 0.9064, 0.7102, 0.5612], ["O", 0.7599, 0.8942, 0.3976], ["O", 0.1888, 0.7381, 0.6056], ["Al", 0.458, 0.3828, 0.2791], ["O", 0.3872, 0.6235, 0.7378], ["O", 0.8974, 0.1951, 0.6435], ["O", 0.1822, 0.9172, 0.5455], ["Al", 0.321, 0.468, 0.5131], ["O", 0.1438, 0.3728, 0.4968], ["O", 0.6223, 0.1582, 0.9006], ["Ga", 0.304, 0.2543, 0.7218], ["Ga", 0.0355, 0.6055, 0.3236], ["O", 0.4357, 0.2759, 0.2277], ["Al", 0.6446, 0.8206, 0.3443], ["O", 0.9566, 0.8792, 0.7314], ["O", 0.3691, 0.6531, 0.5224], ["Ga", 0.782, 0.6539, 0.3088], ["Al", 0.7512, 0.2444, 0.8551], ["O", 0.6538, 0.173, 0.7958], ["O", 0.5616, 0.9215, 0.8548], ["Al", 0.0818, 0.0855, 0.4707], ["Ga", 0.7277, 0.718, 0.4253], ["Al", 0.887, 0.0746, 0.5398], ["Al", 0.9818, 0.3793, 0.4947], ["O", 0.2911, 0.856, 0.4594], ["O", 0.946, 0.2516, 0.7539], ["Ga", 0.6819, 0.4093, 0.466], ["O", 0.8625, 0.7294, 0.3721], ["O", 0.1814, 0.8381, 0.7283], ["O", 0.2467, 0.4518, 0.3659], ["O", 0.072, 0.5685, 0.5136], ["Al", 0.213, 0.4254, 0.3005], ["Ga", 0.7617, 0.035, 0.434], ["O", 0.8583, 0.3465, 0.2452], ["Al", 0.3078, 0.5182, 0.6833], ["Al", 0.837, 0.5337, 0.7986], ["Al", 0.6045, 0.7855, 0.8375], ["O", 0.4692, 0.6198, 0.8384], ["O", 0.1418, 0.765, 0.3623], ["Ga", 0.0162, 0.2233, 0.8167], ["Al", 0.5904, 0.9936, 0.7915], ["Al", 0.8334, 0.2682, 0.6012], ["O", 0.8932, 0.9062, 0.628], ["O", 0.3313, 0.6861, 0.4162], ["O", 0.6121, 0.2015, 0.3084], ["O", 0.8831, 0.207, 0.8604], ["Ga", 0.7723, 0.4688, 0.6583], ["Ga", 0.9291, 0.892, 0.7999], ["O", 0.6478, 0.3339, 0.4024], ["O", 0.4679, 0.9249, 0.7422], ["O", 0.1125, 0.1569, 0.6957], ["Ga", 0.3446, 0.856, 0.389], ["O", 0.1148, 0.5126, 0.2847], ["O", 0.903, 0.2438, 0.5444], ["Al", 0.163, 0.3646, 0.4264], ["O", 0.3715, 0.3906, 0.5592], ["O", 0.3727, 0.0336, 0.3821], ["Al", 0.7381, 0.891, 0.245], ["Ga", 0.9782, 0.056, 0.2884], ["O", 0.3871, 0.2729, 0.3369], ["O", 0.3719, 0.4012, 0.6733], ["Al", 0.0455, 0.8576, 0.3797], ["Al", 0.4142, 0.2557, 0.5328], ["O", 0.1299, 0.1953, 0.4127], ["O", 0.1304, 0.9521, 0.635], ["Al", 0.0112, 0.2441, 0.6926], ["O", 0.9139, 0.9701, 0.2293], ["O", 0.5961, 0.3967, 0.6285], ["Al", 0.3986, 0.5758, 0.3984], ["O", 0.8829, 0.4391, 0.3482], ["O", 0.6739, 0.4367, 0.7723], ["Ga", 0.3416, 0.7252, 0.5898], ["Ga", 0.762, 0.3922, 0.2911], ["O", 0.8126, 0.3536, 0.473], ["O", 0.7271, 0.9299, 0.5633], ["O", 0.6316, 0.6542, 0.5908], ["Al", 0.0205, 0.9753, 0.6764], ["O", 0.4109, 0.0065, 0.6509], ["Ga", 0.2421, 0.6809, 0.4792], ["O", 0.2642, 0.17, 0.4909], ["Al", 0.7133, 0.8294, 0.6195], ["O", 0.9196, 0.7171, 0.8007], ["Al", 0.0181, 0.8977, 0.5776], ["O", 0.4021, 0.1532, 0.7306], ["O", 0.4714, 0.8909, 0.5588], ["O", 0.5894, 0.4147, 0.5216], ["Al", 0.0548, 0.4423, 0.7578], ["O", 0.8882, 0.4521, 0.6059], ["O", 0.6072, 0.8239, 0.6675], ["O", 0.3306, 0.3506, 0.7781], ["O", 0.9153, 0.6234, 0.2794], ["O", 0.6469, 0.7331, 0.4898], ["O", 0.7707, 0.0058, 0.3021], ["O", 0.7757, 0.6067, 0.464], ["O", 0.3711, 0.475, 0.2731], ["O", 0.0369, 0.0711, 0.8194], ["O", 0.757, 0.1564, 0.3881], ["O", 0.8851, 0.635, 0.6841], ["O", 0.5221, 0.8883, 0.3486], ["O", 0.6439, 0.8673, 0.7758], ["Al", 0.8351, 0.3381, 0.4046], ["O", 0.6227, 0.9871, 0.4826], ["Ga", 0.5991, 0.2653, 0.7468], ["Al", 0.578, 0.8312, 0.5204], ["Al", 0.562, 0.0653, 0.5311], ["Ga", 0.6583, 0.0722, 0.3288], ["H", 0.8394, 0.3552, 0.21], ["H", 0.5857, 0.9288, 0.1928], ["H", 0.4568, 0.2016, 0.2309], ["H", 0.03, 0.4529, 0.2631], ["H", 0.8273, 0.9272, 0.875], ["H", 0.9041, 0.4785, 0.8791], ["H", 0.5644, 0.982, 0.883], ["H", 0.5588, 0.1881, 0.9124]]}, "definitions": "The barrier for holes is the channel's valence edge less the insulator's, and that for electrons is the insulator's conduction edge less the channel's. By our own rule, the glass's valence edge passes over one filled level for every 20 anions, which in oxides usually puts it 0.2 to 0.7 eV under the highest, and with nitrogen can put it further. Its conduction edge passes over up to as many empty levels that are spread over fewer than ten atoms.", "run_times": ["r²SCAN and HSE06 on the channel in our DFT code, 2 runs (3 to 12 atoms): 8 to 30 s each on 16 vCPUs (AMD EPYC, Intel Xeon).", "melt, quench and vibrations of the glass with PET-MAD, 6 runs (125 atoms): 2,132 to 4,314 s each on 4 vCPUs (AMD EPYC).", "r²SCAN relaxation of the glass in our DFT code, 6 runs (125 atoms): 94 to 353 s each on 16 vCPUs (AMD EPYC, Intel Xeon).", "levels of the glass in our DFT code, once with HSE06 and twice with dielectric-dependent PBE0, 6 runs (125 atoms): 272 to 484 s each on 16 vCPUs (AMD EPYC, Intel Xeon).", "melt and quench of the film with PET-MAD, 16 runs (147 atoms): 997 to 3,388 s each on 4 vCPUs (AMD EPYC, Intel Xeon).", "relaxation of the sheet on the film with PET-MAD and D3, 16 runs (183 atoms): 475 to 765 s each on 4 vCPUs (AMD EPYC).", "r²SCAN+rVV10 relaxation of the stack in our DFT code, 16 runs (183 atoms): 52 to 253 s each on 16 vCPUs (AMD EPYC, Intel Xeon)."]}